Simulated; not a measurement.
{"formula": "SrFeF4", "space_group": "C2/c", "property": "effective masses", "method": {"name": "r²SCAN+U without spin–orbit coupling or phonons, as the bare bands' conductivity masses, averaged over each edge's carriers at 300 K", "program": "The DFT code and BoltzTraP2 26.3.1"}, "notes": ["A carrier's mass is the harmonic mean over directions.", "The distance to the next band is the least at one k-point, among the states within 0.1 eV of the edge.", "A density-of-states mass is that of one band with both spins which would hold as many carriers.", "The moments are held in their order, which a real crystal may have lost at 300 K. Another order, even of nearly the same energy, can halve or double a heavy mass.", "Values are capped at 50 mₑ. A heavier mass is only rough, and the interpolation's noise can make it far too light.", "These masses can depend strongly on the U, and with the same U two codes differed by a quarter in one of our tests. Real carriers in such a crystal may hop as small polarons, which are left out.", "Coordinates of k are in the reciprocal axes of the conventional cell.", "The remaining notes are on the crystal's structure and ground state.", "In our tests on five chlorides and bromides, the gap in r²SCAN with a U was up to 1.5 eV too narrow. We have tested no fluoride, whose gap may be several eV too narrow.", "r²SCAN+U can choose the wrong magnetic order, or give one to a crystal that really has none.", "With a U, an order of the d orbitals can distort a crystal far more than it really does."], "caution": "Some of these results are doubtful; see the notes after them.", "values": {"electron_mass_mₑ": 1.6, "electron_masses_by_direction_mₑ": {"at 14° from c": 1.3, "at 14° from the normal to the bc plane": 1.6, "along b": 1.8}, "electron_density_of_states_mass_mₑ": 0.91, "effective_density_of_conduction_states_at_300_K_per_cm3": 2.2e+19, "conduction_bottom_at": "Γ", "distance_to_the_next_conduction_band_of_its_spin_eV": 0.13, "distance_to_the_conduction_bottom_of_the_other_spin_eV": 0.03, "hole_mass_mₑ": 43, "hole_masses_by_direction_mₑ": {"at 2° from c": 16, "along b": "over 50", "at 2° from the normal to the bc plane": "over 50"}, "hole_density_of_states_mass_mₑ": 20, "effective_density_of_valence_states_at_300_K_per_cm3": 2.2e+21, "valence_top_at": "near k = (0.52, 0, 0.07)", "distance_to_the_next_valence_band_of_its_spin_eV": 0.0, "distance_to_the_valence_top_of_the_other_spin_eV": 1.88}, "structure": {"cell": {"a": 7.277, "b": 11.537, "c": 5.376, "beta": 130.06}, "sites": [["Sr", "4e", 0, 0.1337, 0.25], ["Fe", "4e", 0, 0.5908, 0.25], ["F", "8f", 0.1381, 0.2926, 0.6337], ["F", "8f", 0.235, 0.472, 0.2185]], "relaxed_in": "r²SCAN+U (U = 2.5 eV on Fe)", "starting_structure": "a calculated one from the Alexandria database"}, "ground_state": {"method": "r²SCAN+U", "program": "dft", "energy_above_hull_meV_per_atom": 30, "magnetic_order": "ferromagnetic", "kind_of_order_is_decided_in_this_method": false}, "notes_on_the_results": {"notes": ["Holes, whose edge lies at a point near k = (0.52, 0, 0.07): 15.6 mₑ at 2° from c, 370 along b and 380 at 2° from the normal to the bc plane, with a harmonic mean of 43.3. Their density-of-states mass, that of one band with both spins which would hold as many carriers as all their valleys do, is 19.6 mₑ. At the edge's own wavevector, the next band of its spin lies 0.16 eV lower. Among the states within 0.1 eV of the edge, that vertical distance falls to zero. The other spin's edge lies about 1.88 eV lower.", "The remaining notes are on the crystal's structure and ground state.", "The crystal's relaxation began in space group I4_1/a with 12 atoms in the primitive cell, and didn't keep that symmetry.", "The magnetic order is undecided, since the lowest states are too close to rank with confidence.", "The gap depends on the order: in r²SCAN+U and on the same k-points, another state, with opposed spins and no net moment, has a gap that is 0.07 eV wider."], "on_the_method": {"known_error": "We have no test on magnets or on bands as narrow as its holes', whose masses depend strongly on the functional and the U, and whose real carriers often hop as small polarons."}}, "run_times": {"this_property": ["r²SCAN+U single point with band energies, 6 runs (12 atoms, 224 k-points, spin-polarised): from 10 s (bands at 1 k-point) to 40 s (bands at 320 k-points) on 16 vCPUs, summing to 2.7 min.", "BoltzTraP2, band interpolation and Boltzmann transport (12 atoms, 5 bands, 336 irreducible k-points): 8 s on 4 vCPUs (AMD EPYC).", "Together these used 44 vCPU-minutes."]}}